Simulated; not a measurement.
{"formula": "La3Y4S8", "space_group": "C2/m", "property": "relaxed structure and formation energy", "method": {"name": "r²SCAN", "program": "dft", "known_error": "On compounds other than oxides and halides in our tests, it missed measured formation enthalpies by 0.06 eV per atom and volumes by 1.6% on average. Its competing phases and elements may have used any of our builds. Put on one zero, their energies agreed within 0.13 meV per atom in nine of ten, but about one magnetic run in fifty ended in another state."}, "notes": ["A learned potential took the relaxation's first steps, and DFT finished it. No distortion of lower symmetry was looked for, except any that an order of spins or orbitals brings, so the crystal may be unstable against one.", "The hull is built from a list of measured and predicted phases of these elements, in the same method. Most of those were relaxed by a learned potential and then loosely by DFT, which in a few left the potential's cell as it was.", "In our tests the cohesive energies of 22 transition metals missed by 0.4 eV per atom on average, and a compound carries its elements' errors in proportion.", "The states at the Fermi level are averaged over about 0.1 eV.", "A label such as La1 counts that element's sites, in the structure's order.", "The formation energy is relative to double hcp La, hcp Y (ferromagnetic in r²SCAN, unlike the real metal; the moments lower that metal by about 40 meV per Y atom) and orthorhombic S₈.", "Our list of phases has no other structure of this formula, so none was compared."], "structure": {"cell": {"a": 11.382, "b": 11.391, "c": 7.998, "beta": 134.56}, "sites": [["La", "2a", 0, 0, 0], ["La", "4e", 0.25, 0.25, 0], ["Y", "2b", 0, 0.5, 0], ["Y", "2d", 0, 0.5, 0.5], ["Y", "4f", 0.25, 0.25, 0.5], ["S", "4g", 0, 0.2568, 0], ["S", "4h", 0, 0.2569, 0.5], ["S", "4i", 0.2618, 0, 0.5125], ["S", "4i", 0.2652, 0, 0.0164]], "relaxed_in": "r²SCAN", "before_relaxation": {"source": "a calculated one from the Alexandria database", "space_group": "C2/m", "cell": {"a": 11.389, "b": 11.397, "c": 8, "beta": 134.55}, "sites": [["La", "2a", 0, 0, 0], ["La", "4e", 0.25, 0.25, 0], ["Y", "2b", 0, 0.5, 0], ["Y", "2d", 0, 0.5, 0.5], ["Y", "4f", 0.25, 0.25, 0.5], ["S", "4g", 0, 0.2563, 0], ["S", "4h", 0, 0.256, 0.5], ["S", "4i", 0.2601, 0, 0.5114], ["S", "4i", 0.2638, 0, 0.0148]]}}, "values": {"formation_energy_eV_per_atom": -2.364, "energy_above_hull_meV_per_atom": 41, "cohesive_energy_eV_per_atom": 5.82, "band_gap_eV": 0.0, "states_at_fermi_level_per_eV_per_atom": 0.35, "unenhanced_sommerfeld_coefficient_mJ_per_K2_per_mol_of_atoms": 0.84, "density_g_per_cm3": 4.62, "volume_Å3_per_atom": 24.63, "magnetic_order": "none", "dimensions_of_bonding": 3, "is_polar": false, "nearest_neighbours_Å": {"Y–S": 2.76, "La–S": 2.85}, "neighbours": {"La1": "6 S (4 at 2.92 and 2 at 2.93 Å) [LaS₆ octahedron, angles 86 to 94°]", "La2": "6 S at 2.85 Å [LaS₆ octahedron, angles 87 to 93°]", "Y1 and Y2": "6 S at 2.76 to 2.78 Å [YS₆ octahedron]", "Y3": "6 S at 2.85 Å [YS₆ octahedron, angles 87 to 93°]", "S1": "3 Y (1 at 2.77 and 2 at 2.85 Å) and 3 La (2 at 2.85 and 1 at 2.92 Å)", "S2": "3 Y (1 at 2.77 and 2 at 2.85 Å) and 2 La at 2.85 Å", "S3": "4 Y (2 at 2.78 and 2 at 2.85 Å) and 1 La at 2.92 Å", "S4": "2 Y at 2.76 and 2.77 Å and 3 La (2 at 2.85 and 1 at 2.93 Å)"}, "shortest_distances_of_other_pairs_Å": {"La–Y": 4.0, "Y–Y": 4.0}, "lowest_mixture_of_other_formulas": [{"formula": "Y5S6", "space_group": "C2/m", "share_of_atoms": 0.544, "formation_energy_eV_per_atom": -2.368, "structure_is_from": "Alexandria"}, {"formula": "LaS", "space_group": "Fm-3m", "share_of_atoms": 0.357, "formation_energy_eV_per_atom": -2.435, "structure_is_from": "the Materials Project"}, {"formula": "La10Y9S27", "space_group": "C2/m", "share_of_atoms": 0.099, "formation_energy_eV_per_atom": -2.5, "structure_is_by_analogy": true}], "energy_above_that_mixture_meV_per_atom": 41}, "notes_on_the_results": {"notes": ["Through its 6 S, La1 shares edges with 4 La and 6 Y, and corners with 6 Y. Through its 6 S, La2 shares edges with 2 La and 8 Y, and corners with 6 La (La–S–La 175 to 177°). Through its 6 S, Y1 shares edges with 4 La and 6 Y, and corners with 6 La. Through its 6 S, Y2 shares edges with 6 La and 6 Y. Through its 6 S, Y3 shares edges with 6 La and 4 Y, and corners with 6 Y (Y–S–Y 176 to 177°).", "No lower state came from starting with parallel or opposed spins."]}, "run_times": {"relaxation_and_ground_state": ["The learned potential PET-MAD, first guess at the structure, which DFT may not use (15 atoms): 15 s on 4 vCPUs (Intel Xeon).", "r²SCAN single point, 3 runs (15 atoms): from 14 s (96 k-points, light settings) to 17 s (3×3×3 k-mesh, spin-polarised) on 4 vCPUs (AMD EPYC), summing to 47 s.", "r²SCAN single point, 9 runs: from 11 s (15 atoms, 96 k-points, spin-polarised, light settings) to 25 s (30 atoms, 45 k-points, spin-polarised, light settings) on 16 vCPUs (AMD EPYC), summing to 2.4 min.", "r²SCAN relaxation (15 atoms, 5×5×5 k-mesh, 4 steps): 15 s on 16 vCPUs (AMD EPYC).", "r²SCAN single point with band energies (15 atoms, 5×5×5 k-mesh, bands at 185 k-points): 19 s on 16 vCPUs (AMD EPYC).", "Together these used 52 vCPU-minutes."]}}